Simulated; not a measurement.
{"formula": "HgMo6S8", "space_group": "R-3", "property": "surface energy and work function", "of": {"face": "(1 0 -1 1)", "termination": "half a plane of Hg, with S at 0.85 Å beneath it as cut"}, "method": {"name": "r²SCAN on a slab", "program": "dft", "known_error": "In our r²SCAN tests, work functions were 0.2 eV too low on average and up to 0.7 (37 faces of 16 crystals), and five elements' mean surface energies within 21% of measurement; compounds' are untested."}, "notes": ["The surface stress is rough: in our test on one face of a metal, it went from 0.8 to 1.9 N/m with the mesh and the thickness.", "The cut leaves half of one plane on each side, and a face that ends in a whole plane can have very different values.", "The cut breaks 4.7 Mo–S (2.50 Å), 2.3 Hg–S (2.41 Å) and 2.3 Mo–Mo (3.29 Å) bonds per nm², for the two new faces together.", "The slab is bare and stoichiometric. A learned potential (PET-OMat) chose its cut and starting positions, from which r²SCAN relaxed it. A reconstruction may have been missed, and no other thickness was tried.", "The values leave out spin–orbit coupling."], "caution": "Some of these results are doubtful; see the notes after them.", "structure": {"cell": {"a": 9.528, "c": 10.709}, "sites": [["Hg", "3a", 0, 0, 0], ["Mo", "18f", 0.013, 0.171, 0.395], ["S", "6c", 0, 0, 0.2246], ["S", "18f", 0.0228, 0.3856, 0.2551]], "relaxed_in": "r²SCAN", "starting_structure": "a calculated one from the Materials Cloud three-dimensional crystals database, as copied in the data set Massive Atomic Diversity", "slab": {"atoms": 60, "thickness_A": 13.1, "surface_cell": {"a": 6.56, "b": 13.12, "gamma": 86.8}}}, "values": {"surface_energy_J_per_m2": 0.41, "work_function_eV": 4.78, "tensile_surface_stress_averaged_over_directions_N_per_m": -0.4, "outer_atoms_move_out_from_slab_middle_A": {"Hg": 0.96}}, "ground_state": {"method": "r²SCAN", "program": "dft", "energy_above_hull_meV_per_atom": 37, "magnetic_order": "none"}, "notes_on_the_results": {"notes": ["Relaxing moves Hg atoms by up to 3.4 Å, so the values are of a face that has rearranged, and may no longer end as it was cut."]}, "run_times": {"this_property": ["The learned potential PET-OMat, first guess at the structure, which DFT may not use (15 atoms): 13 s on 4 vCPUs (AMD EPYC).", "The learned potential PET-OMat, screening and relaxations of candidate slabs, 3 runs (at most 112 atoms): from 82 s (1 face) to 6.8 min (13 faces) on 16 vCPUs (AMD EPYC), summing to 11 min.", "r²SCAN relaxation in a fixed cell, 3 runs (cell with vacuum): from 70 s (45 atoms, 24 k-points, 10 steps) to 4.8 min (60 atoms, 18 k-points, 20 steps) on 16 vCPUs, summing to 7.3 min.", "r²SCAN single point, 6 runs: from 30 s (45 atoms, 54 k-points, cell with vacuum) to 90 s (60 atoms, 45 k-points, cell with vacuum) on 16 vCPUs (AMD EPYC), summing to 5.4 min.", "Together these used 6.4 vCPU-hours.", "These runs were for 3 cuts of its faces together."]}}